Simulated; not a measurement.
{"formula": "Rb2PuO3", "space_group": "C2/m", "property": "effective masses", "method": {"name": "r²SCAN without spin–orbit coupling or phonons, as the bare bands' conductivity masses, averaged over each edge's carriers at 300 K", "program": "The DFT code and BoltzTraP2 26.3.1"}, "notes": ["A carrier's mass is the harmonic mean over directions.", "The distance to the next band is the least at one k-point, among the states within 0.1 eV of the edge.", "A density-of-states mass is that of one band with both spins which would hold as many carriers.", "The moments are held in their order, which a real crystal may have lost at 300 K. Another order, even of nearly the same energy, can halve or double a heavy mass.", "Values are capped at 50 mₑ. A heavier mass is only rough, and the interpolation's noise can make it far too light.", "In reality an actinide's 5f bands are much changed by spin–orbit coupling and by correlation, which are left out, so the figures for any edge that is made of them are only a rough guide.", "Coordinates of k are in the reciprocal axes of the conventional cell.", "The remaining notes are on the crystal's structure and ground state.", "A partly filled 5f shell has several states in r²SCAN, and a calculation can end in one that is up to 0.1 eV per atom above the lowest, with another gap and another ranking of the magnetic orders.", "r²SCAN puts the filled 5f levels of plutonium too high and the empty ones too low, so the real gap may be much wider than r²SCAN's, as it was by 1.5 to 2 eV in our tests of three dioxides.", "With spin–orbit coupling a gap in r²SCAN is usually too narrow, so it needn't be nearer the real one than the gap without.", "r²SCAN can choose the wrong magnetic order, or give one to a crystal that really has none."], "caution": "Some of these results are doubtful; see the notes after them.", "structure": {"cell": {"a": 6.305, "b": 10.96, "c": 6.902, "beta": 108.28}, "sites": [["Rb", "2a", 0, 0, 0], ["Rb", "2d", 0, 0.5, 0.5], ["Rb", "4g", 0, 0.3452, 0], ["Pu", "4h", 0, 0.1672, 0.5], ["O", "4i", 0.1643, 0, 0.6824], ["O", "8j", 0.2376, 0.2001, 0.3141]], "relaxed_in": "r²SCAN", "starting_structure": "a calculated one from the Open Quantum Materials Database"}, "values": {"electron_mass_mₑ": 15, "electron_masses_by_direction_mₑ": {"along a": 5.4, "along b": "over 50", "normal to the ab plane": "over 50"}, "electron_density_of_states_mass_mₑ": 12, "effective_density_of_conduction_states_at_300_K_per_cm3": 1e+21, "conduction_bottom_at": "zone-boundary point k = (0, 0, 0.5)", "distance_to_the_next_conduction_band_of_its_spin_eV": 0.13, "distance_to_the_conduction_bottom_of_the_other_spin_eV": 1.12, "hole_mass_mₑ": 10, "hole_masses_by_direction_mₑ": {"along b": 5.9, "at 2° from a": 8.3, "at 2° from the normal to the ab plane": "over 50"}, "hole_density_of_states_mass_mₑ": 8.4, "effective_density_of_valence_states_at_300_K_per_cm3": 6.1e+20, "valence_top_at": "near k = (0.27, 1, −0.19)", "distance_to_the_next_valence_band_of_its_spin_eV": 0.07, "distance_to_the_valence_top_of_the_other_spin_eV": 1.79}, "ground_state": {"method": "r²SCAN", "program": "dft", "energy_above_hull_meV_per_atom": 0, "magnetic_order": "ferromagnetic", "kind_of_order_is_decided_in_this_method": false}, "notes_on_the_results": {"notes": ["Electrons, whose edge lies at the zone-boundary point k = (0, 0, 0.5): 5.40 mₑ along a, 84 along b and 150 normal to the ab plane, with a harmonic mean of 14.7. Their density-of-states mass, that of one band with both spins which would hold as many carriers as all their valleys do, is 11.8 mₑ. At the edge's own wavevector, the next band of its spin lies 0.22 eV higher. Among the states within 0.1 eV of the edge, that vertical distance falls to about 0.13 eV. The other spin's edge lies about 1.12 eV higher.", "Holes, whose edge lies at a point near k = (0.27, 1, −0.19): 5.86 mₑ along b, 8.32 at 2° from a and 110 at 2° from the normal to the ab plane, with a harmonic mean of 10.0. Their density-of-states mass, that of one band with both spins which would hold as many carriers as all their valleys do, is 8.36 mₑ. At the edge's own wavevector, the next band of its spin lies 0.24 eV lower. Among the states within 0.1 eV of the edge, that vertical distance falls to about 0.07 eV. The other spin's edge lies about 1.79 eV lower.", "HSE06 puts the conduction bottom near k = (0.33, 0, −0.33), so the electrons' masses may differ from these.", "HSE06 puts the valence top near k = (0.33, 0, −0.33), so the holes' masses may differ from these.", "The gap of these bands, 0.95 eV, is well under HSE06's, 2.82, so their edges may be other states than the real ones, or have other shapes.", "The remaining notes are on the crystal's structure and ground state.", "The ground state's moments on plutonium are the spins alone, without the orbital moments that spin–orbit coupling brings. The real moments on plutonium, and their order, may be quite different, or they may vanish.", "The magnetic order is undecided, since the lowest states are too close to rank with confidence."], "on_the_method": {"known_error": "We have no test on magnets or on bands as narrow as its electrons' and holes', whose masses depend strongly on the functional, and whose real carriers often hop as small polarons."}}, "run_times": {"this_property": ["r²SCAN single point with band energies, 6 runs (12 atoms, 192 k-points, spin-polarised): from 47 s (bands at 2 k-points) to 1.9 min (bands at 320 k-points) on 16 vCPUs, summing to 7.5 min.", "BoltzTraP2, band interpolation and Boltzmann transport (12 atoms, 8 bands, 600 irreducible k-points): 9 s on 4 vCPUs (AMD EPYC).", "Together these used 2.0 vCPU-hours."]}}